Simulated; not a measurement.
{"fragment": "H2", "formula": "H2", "covered_by": "dmbd*, 3 in the cell, or 1.8 a nm²", "abbreviations": {"dmbd": "2,3-dimethylbutadiene, C6H10"}, "face": "Ru(10-15)", "about": "Part of a network of reactions for the thermal atomic layer deposition of Ru on itself. The slab was cut from the crystal at rev-vdW-DF2's lattice (a = 2.711, c = 4.276 Å), and is 7.2 Å thick, with its lowest 50% of atoms held. It has narrow (0001) terraces, between steps of both close-packed sorts. In rev-vdW-DF2's tests of this slab with Cl, CO and an adatom, a finer k-mesh than the energies' moved an energy of adsorption by up to 0.01 eV (0.6%), a wider cell (where the site was the same) by 0.01 eV (0.6%), and more held layers by 0.13 eV (7.0%), where the percentages are of those energies' mean size.", "method": "Plane-wave PAW DFT in our DFT code. rev-vdW-DF2 made the structures and vibrations, from starts that learned potentials proposed, and r²SCAN+rVV10, optB88-vdW and RPBE are single points on those structures. optB88-vdW is close kin to rev-vdW-DF2, so their agreement shows little. RPBE has no dispersion, so it binds large fragments too weakly, to the slab and to each other. A star marks what is adsorbed. Energies are electronic, with no zero-point energy unless they say so. PET-MAD ran with D3 dispersion. The slab is Ru100, with its lowest 50 atoms held, in a cell of 1.69 nm² by 25 Å, with a dipole correction. Its k-mesh is 2×2 shifted for structures and 2×2 shifted for energies, which are extrapolated from a Gaussian smearing of 0.2 eV. Each energy had a search for lower electronic states. rev-vdW-DF2's also tested for a magnet, and the other methods have spin only where it found one. In a bond or a structure the slab's atoms are marked (s) and the layer's (l), and z is from the slab's highest atom under the layer alone. Atoms count as bonded within 1.22 times the sum of their covalent radii plus 0.1 Å, and hollows of different stacking aren't told apart. Wavenumbers are with the slab held still, so by the reduced mass the stretch of a bond to one of its atoms is too low, by up to about half where that atom is much the lighter. The layer is held still too, so the stretch of a heavy atom's bond to one of its light atoms can be several times too low. The layer's copies are spectators, and whatever the equation names is added to them. Every structure has that same count, which stay whole on the slab but are arranged anew, and its energy is taken against the layer alone, as its own search arranged it, which needn't be the lowest way. What is added can squeeze the spectators into the rest of a small cell, which can cost more than on a wide face at this coverage. Only a metal atom that is added, bare or in a complex, may bond to spectators, and not if one of its ligands is their like. Any other bond to one counts as another species, and so as another step. Whether such a layer would form, or last at a process's temperature, isn't tested here.", "the_layer_alone_in_rev-vdW-DF2": {"copies_by_their_bonds": {"C to 1 Ru (×2); C to 2 Ru (×2)": 1, "C to 1 Ru (×4)": 1, "C to 1 Ru (×3); C to 2 Ru": 1}}, "known_errors": ["Against 9 binding energies of H, O and small molecules on Ru, Rh and Ir, derived from measurements, the mean absolute error was 0.33 eV (29% of the mean size) in rev-vdW-DF2, 0.49 (43%) in r²SCAN+rVV10, 0.33 (29%) in optB88-vdW and 0.29 (25%) in RPBE. In rev-vdW-DF2, all of them were too strong. RPBE's error is mostly that of NH₃ and two alkanes, which it binds too weakly or not at all. In rev-vdW-DF2, 7 differences between them of over 0.2 eV (0.61 on average) were 25% off, and 100% had the right sign. So rev-vdW-DF2 missed our pass mark (0.2 eV and 25%, with differences under 50% off and 85% right in sign). Trends between faces are barely tested. No measured case had a halogen, a precursor or a large ligand, or was on Mo or a compound.", "That check is of clean faces. Among spectators only two values were checked, water's binding among O on Ru and CO's barrier to burning among O on Rh (with 0.44 of a layer, against the measured 0.5), and the mean absolute error was 0.18 eV (20% of the mean size) in rev-vdW-DF2, 0.33 (37%) in r²SCAN+rVV10, 0.18 (21%) in optB88-vdW and 0.27 (30%) in RPBE. These are too few for a pass.", "A lower arrangement may exist. A fragment that is no step's reactant has seldom had such a start.", "Of 161 random states and tops on covered faces, a search twice as long from another seed found one lower by over 0.1 eV for 29 (18%), by 1.12 eV at most, and only a higher one for 25. It found one for 1 of the 2 that had none.", "In 14 random cases with no spin in the narrower cells, VASP's r²SCAN+rVV10 gave the saddles' heights over their two ends within 0.008 eV of this program's on average (1.0% of their mean size), and 0.04 eV at worst."], "search": "The learned potential PET-MAD relaxed 56 starts, and then 32 changes to the lowest. The starts brought the free molecule down onto the layer or into a hole in it, or took its poses from the clean face, so a lower form may lie behind a barrier. Some were set aside, as it broke up (22 starts); it left the surface (1 start). Another learned potential relaxed the lowest again. DFT relaxed 5 of the proposed structures. The given state is from one that was taken from the path of a step.", "reaction": "H2(g) → H2*", "its_energy_eV": {"covered": {"rev-vdW-DF2": -0.55, "r²SCAN+rVV10": -0.71, "optB88-vdW": -0.48, "RPBE": -0.33, "range": "0.38 eV, 73% of their mean size (0.23 eV without RPBE)", "signs": "agree"}, "clean": {"rev-vdW-DF2": -0.61, "r²SCAN+rVV10": -0.76, "optB88-vdW": -0.55, "RPBE": -0.41}}, "rise_from_the_clean_face_eV": {"rev-vdW-DF2": 0.06, "r²SCAN+rVV10": 0.06, "optB88-vdW": 0.07, "RPBE": 0.08, "range": "0.02 eV, of values near zero (0.01 eV without RPBE)", "signs": "agree"}, "entrance": "PET-MAD pressed the molecule through the layer onto the slab and lifted it off in several ways, and DFT relaxed only the highest point of the lowest one or two, with the height of its centre held and springs that keep its bonds from stretching far, which can raise it. A point whose layer then moved by over 0.8 Å is passed over, so the easiest way in may be lower. It lay 4.7 Å from the slab, and at -0.02 eV against the free molecule in rev-vdW-DF2. So no clear barrier over the gas was seen, but the potential may hide one further in. The layer moved by up to 0.3 Å in that relaxation, so a point further in may lie higher.", "in_rev-vdW-DF2": {"bonded": "H to 1 Ru (×2)", "bonded_on_the_clean_face": "H to 1 Ru (×2)", "bonds_to_the_slab_Å": {"H1–Ru(s)": [1.73], "H2–Ru(s)": [1.73]}, "own_bonds_Å": {"H1–H2": 0.96}, "bader_charge_e": -0.12, "bader_charges_e": {"H1": -0.06, "H2": -0.07}, "work_function_eV": {"the_layer_alone": 3.95, "with_it": 3.92}, "wavenumbers_cm-1": "168 252 459 699 1725 2054", "to_the_nearest_spectators_Å": ["H2–H(l) 3.12", "H2–H(l) 3.47", "H2–H(l) 4.00"], "structure_Å": "H1 0.00 0.00 1.57; H2 0.52 -0.80 1.65; Ru(s) 0.06 -0.70 -0.01; H(l) 2.03 -3.47 2.17; H(l) 3.82 0.28 1.63; H(l) -2.78 -2.98 2.23"}, "notes": ["Some of the clean face's values are from a cell of another width."], "doubts": ["Some of these results are doubtful; see the notes after them."], "notes_on_the_results": {"doubts": ["In rev-vdW-DF2 2 of 5 starts of H2* didn't stay as they were. The lowest of those became 2 H*, 0.66 eV below the given state, which may be short-lived.", "On PET-MAD 22 of 56 starts of H2* broke up, so it may split where it reaches the slab, as most of those starts put it in a ready hole in the layer. Its state is only the lowest that stayed whole.", "On PET-MAD 29 of 40 starts of H2* on the clean face broke up, so it may split as it lands. Its state is only the lowest that stayed whole."]}, "run_times": ["a search for a fragment's layers with the learned potential PET-MAD (180 atoms): 2,942 s on 16 vCPUs (AMD EPYC).", "anneals by molecular dynamics, and relaxations with a learned potential, and not DFT (148 atoms): 92 s on one shared H100.", "relaxations with a learned potential, and not DFT, 2 runs (148 to 150 atoms): 2 s each on one shared H100.", "rev-vdW-DF2 relaxation of a slab in our DFT code, 9 runs (148 to 150 atoms): 79 to 2,676 s each on 16 vCPUs (AMD EPYC, Intel Xeon).", "rev-vdW-DF2 single point on a slab in our DFT code, with a search for lower electronic states, 6 runs (148 to 150 atoms): 94 to 2,227 s each on 16 vCPUs (AMD EPYC, Intel Xeon).", "a search for a fragment's poses with the learned potential PET-MAD (102 atoms): 306 s on 16 vCPUs (AMD EPYC).", "a search for a fragment's poses among spectators with the learned potential PET-MAD (150 atoms): 1,829 s on 16 vCPUs (Intel Xeon).", "r²SCAN+rVV10 single point on a slab in our DFT code, with a search for lower electronic states, 4 runs (148 to 150 atoms): 391 to 1,320 s each on 16 vCPUs (AMD EPYC, Intel Xeon).", "optB88-vdW single point on a slab in our DFT code, with a search for lower electronic states, 4 runs (148 to 150 atoms): 111 to 141 s each on 16 vCPUs (AMD EPYC).", "RPBE single point on a slab in our DFT code, with a search for lower electronic states, 4 runs (148 to 150 atoms): 73 to 245 s each on 16 vCPUs (AMD EPYC, Intel Xeon).", "rev-vdW-DF2 force constants of an adsorbate by finite differences in our DFT code (150 atoms): 615 s on 16 vCPUs (AMD EPYC).", "rev-vdW-DF2 relaxation with a molecule's height held in our DFT code, with the learned potential PET-MAD choosing the steps, 2 runs (150 atoms): 177 to 364 s each on 16 vCPUs (AMD EPYC, Intel Xeon)."]}